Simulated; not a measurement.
{"formula": "YCu2ScO2Se2", "space_group": "P4mm", "property": "Raman spectrum", "method": {"name": "harmonic modes at Γ, from force constants, Born charges and Raman tensors by perturbation theory in r²SCAN, with Placzek's formula for a powder's areas at 532 nm and 300 K, off resonance", "program": "The DFT code, with our own scripts for the modes, their symmetries and their areas", "known_error": "In our tests on 40 insulators, half of 110 measured Raman lines were met within 1.4%, and nine in ten within 7%; the line of largest area was the one that is measured strongest in 8 of 10 crystals (whose spectra we took from memory), and no efficiency was set against a measured one."}, "notes": ["Strongest means of largest area. Widths aren't calculated, and a narrow line may stand taller.", "Only a few kinds of bond are examined in naming a mode's motion, so it may also stretch others.", "Copper's filled 3d levels lie too high in r²SCAN, which often makes the gap far too narrow, so the electrons' response may be several times too large.", "Stability away from Γ wasn't calculated.", "The remaining notes are on the crystal's structure and ground state.", "r²SCAN puts Cu's and Ag's filled d levels too high, so such a compound's gap is typically 0.6 to 1.1 eV too narrow, and can close."], "caution": "Some of these results are doubtful; see the notes after them.", "values": {"lines_allowed_by_symmetry": 14, "strongest_line_cm-1": 85, "strongest_line_percent_of_area": 35, "strongest_line_efficiency_1e-9_per_cm_per_sr": 910, "total_efficiency_1e-9_per_cm_per_sr": 2600, "lines": [{"frequency_cm-1": 45, "symmetry": "E", "area_percent_of_strongest": null, "kinetic_energy_and_motion": "Cu 35%, Y 24%, Sc 20%"}, {"frequency_cm-1": 85, "symmetry": "E", "area_percent_of_strongest": 100, "kinetic_energy_and_motion": "Cu 56%, Se 44%"}, {"frequency_cm-1": 95, "symmetry": "B1", "area_percent_of_strongest": 69, "kinetic_energy_and_motion": "Cu 100%"}, {"frequency_cm-1": 107, "symmetry": "E", "area_percent_of_strongest": "<1", "kinetic_energy_and_motion": "Se 62%, Cu 25%"}, {"frequency_cm-1": 113, "symmetry": "A1", "area_percent_of_strongest": "<1", "kinetic_energy_and_motion": "Cu 36%, Y 34%, Sc 17%"}, {"frequency_cm-1": 157, "symmetry": "E", "area_percent_of_strongest": 2, "kinetic_energy_and_motion": "Cu 55%, Se 45%"}, {"frequency_cm-1": 169, "symmetry": "A1", "area_percent_of_strongest": 5, "kinetic_energy_and_motion": "Se 61%, Cu 32%"}, {"frequency_cm-1": 179, "symmetry": "E", "area_percent_of_strongest": 4, "kinetic_energy_and_motion": "Sc 50%, Y 46%"}, {"frequency_cm-1": 188, "symmetry": "A1", "area_percent_of_strongest": 39, "kinetic_energy_and_motion": "Se 94%"}, {"frequency_cm-1": 286, "symmetry": "A1", "area_percent_of_strongest": 33, "kinetic_energy_and_motion": "Sc 59%, Y 38%"}, {"frequency_cm-1": 356, "symmetry": "B1", "area_percent_of_strongest": 22, "kinetic_energy_and_motion": "O 100%"}, {"frequency_cm-1": 366, "symmetry": "E", "area_percent_of_strongest": 2, "kinetic_energy_and_motion": "O 83%; stretches Sc–O"}, {"frequency_cm-1": 490, "symmetry": "A1", "area_percent_of_strongest": "<1", "kinetic_energy_and_motion": "O 83%; stretches Y–O and Sc–O"}, {"frequency_cm-1": 543, "symmetry": "E", "area_percent_of_strongest": 7, "kinetic_energy_and_motion": "O 99%; stretches Y–O and Sc–O"}], "optical_modes_by_where_symmetry_allows_them": {"Raman": "2B1", "Raman and infrared": "5A1 + 7E"}, "mean_electronic_permittivity": 7.84}, "structure": {"cell": {"a": 3.777, "c": 8.738}, "sites": [["Y", "1a", 0, 0, 0], ["Cu", "2c", 0.5, 0, 0.3764], ["Sc", "1b", 0.5, 0.5, 0.7583], ["O", "2c", 0.5, 0, 0.8634], ["Se", "1a", 0, 0, 0.5595], ["Se", "1b", 0.5, 0.5, 0.1841]], "relaxed_in": "r²SCAN", "starting_structure": "a calculated one from the Open Quantum Materials Database"}, "ground_state": {"method": "r²SCAN", "program": "dft", "energy_above_hull_meV_per_atom": 52, "magnetic_order": "none"}, "notes_on_the_results": {"notes": ["Its lines under 50 cm⁻¹ aren't counted among the strongest, in the shares or in the efficiencies. They lie close to the laser's own line, and their areas go nearly as the inverse square of an unsure frequency. As calculated, and in percent of the strongest line above 50 cm⁻¹, the area is 60 at 45 cm⁻¹.", "The line at 95 cm⁻¹ is 69% as strong as the strongest, so the calculation's error could make them change places.", "For the three strongest lines above 50 cm⁻¹, the sites with at least 15% of the kinetic energy are: Cu (56%) and Se1 (42%) in the E line at 85 cm⁻¹; Cu (100%) in the B1 line at 95 cm⁻¹; Se1 (63%) and Se2 (31%) in the A1 line at 188 cm⁻¹. An element's sites are numbered in the structure's order.", "With a least direct gap of only 1.65 eV in r²SCAN, the Raman strengths are rough, and in our test a gap of 1.2 eV gave ZnO the wrong strongest line. They grow fast as a gap narrows, so any error in the gap shows in them, and a laser of 2.33 eV that is near the real gap, or above it, gives other strengths, by resonance.", "Polar modes are given at their transverse frequencies, with only the Raman area that is scattered within about 15 cm⁻¹ of those. Their longitudinal and oblique waves scatter at other frequencies, up to 594 cm⁻¹, and are left out of the lines, the total and the shares.", "The remaining notes are on the crystal's structure and ground state.", "In a separate calculation of its elastic constants at 0 K, a strain lowered the structure's energy, so it came out mechanically unstable. These values are for it undistorted."]}, "run_times": {"this_property": ["r²SCAN DFPT Γ-point phonons, permittivity and Born charges with their ground state (8 atoms, 147 k-points, further k-points of its own for the field's response): 36 s on 16 vCPUs (AMD EPYC).", "r²SCAN DFPT Γ-point phonons with their ground state (8 atoms, 486 k-points): 30 s on 16 vCPUs (AMD EPYC).", "r²SCAN DFPT Raman tensors and χ⁽²⁾ with their ground state (8 atoms, 108 k-points, 605-point k-mesh for the density and further k-points of its own for the field's response): 3.5 min on 16 vCPUs (AMD EPYC).", "Together these used 74 vCPU-minutes."]}}